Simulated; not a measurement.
{"formula": "Sr2V2O7", "space_group": "C2/m", "property": "point defect", "of": {"defect": "Cl on O's site", "site": ["O", "2c", 0, 0, 0.5]}, "method": {"name": "DD-RSH-CAM supercell at one k-point, with the atoms held where r²SCAN left them after a search in PBEsol, and corrected for its size", "program": "VASP 6.6.1, with our DFT code for the band gap and the permittivities, and pydefect 0.10.1 for the correction", "known_error": "Seventeen donors' levels were 0.19 eV from measured ones on average, but the six deeper than 0.1 eV were 0.4 off and the worst 1.7."}, "notes": ["VASP then ran DD-RSH-CAM on three of the defect's structures and on the perfect cell, with the atoms held. Those are the states that were stable in r²SCAN or might become so, and the hybrid hasn't tested any other charge. The valence-band top is the perfect cell's highest level, moved by r²SCAN's step from its k-point to the true top, and the gap of 7.1 eV is DD-RSH-CAM's by our DFT code. DD-RSH-CAM's share of exact exchange falls from 100% at short range to 30% at long range, which is the inverse of the crystal's electronic permittivity, and is half way between at 0.4 Å. Where a band edge is made of d levels whose shell isn't full, DD-RSH-CAM's gap can be far too wide: by 1 to 3 eV in the monoxides from MnO to NiO (Liu et al., 2020, J. Phys.: Condens. Matter 32, 015502). In our tests it is 0.7 eV too wide in TiO₂, whose shell is empty, and in LiCoO₂, whose cobalt has no moment, it is 6.5 eV where HSE06 gives 4.2.", "The remaining notes are on the crystal's structure and ground state.", "In our tests on thirteen oxides of pentavalent V, the gap in r²SCAN was from 13% narrower than the measured one to 30% wider, and more often wider."], "caution": "Some of these results are doubtful; see the notes after them.", "structure": {"cell": {"a": 7.604, "b": 9.711, "c": 4.994, "beta": 101.29}, "sites": [["Sr", "4g", 0, 0.3012, 0], ["V", "4i", 0.2186, 0, 0.4168], ["O", "2c", 0, 0, 0.5], ["O", "4i", 0.3717, 0, 0.7096], ["O", "8j", 0.2408, 0.143, 0.2331]], "relaxed_in": "r²SCAN", "starting_structure": "a calculated one from the Alexandria database"}, "values": {"stable_charges": null, "transition_levels": null}, "ground_state": {"method": "r²SCAN", "program": "our DFT code", "energy_above_hull_meV_per_atom": 26, "magnetic_order": "none"}, "notes_on_the_results": {"notes": ["Charges from +1 to −1 were calculated, in a supercell of 55 atoms whose images lie 9.7 Å apart. There, at one mean-value k-point, away from Γ, VASP relaxed eleven defect structures with PBEsol, and then, with r²SCAN, the best at each charge that the defect held. A relaxation stops, often at its first step in the second functional, once it is predicted to gain under 4 meV more in the first or 8 meV in the second, and that gain is counted. One that runs out of steps may have up to 50 meV left. The size correction (after Kumagai and Oba) uses a static permittivity of 7.9 to 9.2 by axis. Of three sites it is on the one that is lowest at a charge of +1, by 0.11 and 0.29 eV in PBEsol. Its other charges were started only there, and on another site its levels may differ.", "Its levels in DD-RSH-CAM aren't settled, since not every run finished soundly.", "Counting from the valence-band top, the study from r²SCAN's energies, in HSE06's gap of 4.9 eV, has (+1/0) at 3.61 eV. That puts (+1/0) 1.28 eV below HSE06's conduction-band bottom. That study's energy at a charge of 0 isn't plain r²SCAN's, whose self-interaction tends to spread a carrier. The trapped electron's energy is taken from its orbital, as calculated in the same structure without that carrier.", "These further numbers aren't settled. By DD-RSH-CAM's own states, at +1 and 0, (+1/0) lies 3.13 eV below the conduction-band bottom.", "The remaining notes are on the crystal's structure and ground state.", "The crystal lies 26 meV per atom above another structure of this formula, in space group P4_1."]}, "run_times": {"this_property": ["Our DFT code, r²SCAN DFPT permittivity and Born charges with their ground state (11 atoms, 48 k-points, further k-points of its own for the field's response): 10 s on 16 vCPUs (AMD EPYC).", "Our DFT code, RPA@r²SCAN dielectric matrix at one q-point with its ground state (11 atoms, 3 k-points, 754 empty bands, 150 eV screening cutoff): 10 s on 16 vCPUs (AMD EPYC).", "Our DFT code, DD-RSH-CAM single point (11 atoms, 36 k-points): 31 s on 16 vCPUs (AMD EPYC).", "Our DFT code, DD-RSH-CAM's screened stand-in single point with band energies (11 atoms, 36 k-points, bands at 4 k-points): 42 s on 16 vCPUs (AMD EPYC).", "Our DFT code, r²SCAN single point (11 atoms, 48 k-points): 9 s on 4 vCPUs (AMD EPYC).", "Our DFT code, HSE06 single point with band energies (11 atoms, 36 k-points, bands at 4 k-points): 41 s on 16 vCPUs (AMD EPYC).", "Our DFT code, r²SCAN single point with band energies (11 atoms, 135 k-points, bands at 4 k-points): 10 s on 4 vCPUs (AMD EPYC).", "Our DFT code, r²SCAN DFPT Γ-point phonons, permittivity and Born charges with their ground state (11 atoms, 48 k-points, further k-points of its own for the field's response): 23 s on 16 vCPUs (AMD EPYC).", "pydefect, finite-size charge corrections, 18 runs: 2 to 5 s each on 4 vCPUs, summing to 40 s.", "Its runs, timed or not, include those on the perfect crystal, and the semilocal search for the defect's structures."]}}